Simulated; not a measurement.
{"formula": "In2Sn2Se5", "space_group": "C2/m", "property": "lattice thermal conductivity", "of": {"temperature_K": 300}, "method": {"name": "the phonons' Boltzmann equation with three-phonon, four-phonon and isotope scattering but none by electrons, and wave-like tunnelling between branches, on forces from r²SCAN+rVV10", "program": "The DFT code, phono3py 4.13 and FourPhonon 1.3, with our own scripts for the force constants", "known_error": "In our tests near 300 K, some in PBEsol, crystals that were too anharmonic for this method or had imaginary modes came out at 0.3 to 4 times the measured value."}, "notes": ["The crystal is taken as perfectly ordered, and any mixing of its elements on one kind of site, as in a solid solution, would usually lower the conductivity, and greatly if their masses differ widely.", "An element's sites are numbered in the order in which the structure lists them.", "The supercells' electrons are smeared by 0.2 eV, which weakens any anomaly that comes from the Fermi surface.", "Wavevectors q are in the reciprocal axes of the conventional cell.", "The values leave out spin–orbit coupling."], "caution": "Some of these results are doubtful; see the notes after them.", "structure": {"cell": {"a": 18.473, "b": 4.16, "c": 6.776, "beta": 95.72}, "sites": [["In", "4i", 0.1352, 0, 0.8909], ["Sn", "4i", 0.4403, 0, 0.6651], ["Se", "2a", 0, 0, 0], ["Se", "4i", 0.1454, 0, 0.5214], ["Se", "4i", 0.3218, 0, 0.8949]], "relaxed_in": "r²SCAN+rVV10", "starting_structure": "a calculated one from the Alexandria database"}, "values": {"conductivity_W_per_m_K": null}, "ground_state": {"method": "r²SCAN+rVV10", "program": "dft", "energy_above_hull_meV_per_atom": 63, "magnetic_order": "none"}, "notes_on_the_results": {"notes": ["The conductivity isn't settled, since at 300 K the calculated widths of its phonons are on average 17.1% of their frequencies, counting none as over 100%, and we trust this perturbation theory only up to 8%. Without four-phonon scattering, whose calculated rates are unsure once they are so high, the mean width would be 9.6%. The fitted force constants give no imaginary phonon.", "Much of the heat would pass by tunnelling between modes, which this method overestimates in a crystal of weakly bound layers, chains or molecules. The solution itself came to 0.41 W/(m K), as a mean over directions. That and the figures below may be far off, and count as no values. In our tests, crystals that were too anharmonic mostly came out at 0.4 to 0.9 times their measured conductivities, but CuI at 4 times. The force constants were fitted to the forces in 158 randomly displaced supercells, without the long-range forces of Born charges, which need a gap.", "By direction, the solution came to 0.25 W/(m K) along a, 0.57 along b and 0.44 along c, and its principal values are 0.23, 0.44 and 0.57. The lowest lies 10° from the normal to b and c. The lowest isn't settled, since much of it is tunnelling between modes, which this method overestimates across weakly bound layers or chains.", "In r²SCAN+rVV10 the crystal has no gap, or one of under 0.1 eV. Heat that electrons carry, which is most of a good metal's, is left out, and so is their scattering of phonons. In our test, InAs, InSb and black phosphorus, whose calculated gaps are under 0.1 eV, came within 13% of their measured conductivities. Cu, TiC and θ-TaN came within 15% of the lattice's part in published calculations that have that scattering, but W was 4 times as high. Al was about 2 to 3.5 times as high as published even without it. TiN, HfN, TaC and NbC, which were checked for their high values, were 4 to 9 times as high as published lattice parts.", "The heat capacity is 1.39 MJ/(m³ K). In displacements as large as classical thermal motion's, the cubic forces are 22% of the harmonic ones. The strongest bonds set that figure, which says little of a loosely held atom. Over all the modes, most of which carry little heat, the phonons' widths are on average 17.1% of their frequencies, and would be 9.6% without four-phonon scattering. Four-phonon collisions make 28% of the scattering of those that carry the heat.", "Half of the heat is carried by phonons below 29 cm⁻¹, and nine tenths below 165, in a spectrum that reaches 244 and whose widest gap runs from 211 to 227. Half is carried by free paths of over 2.5 nm, in modes that hold 1.2% of the heat capacity. Half is carried by phonons that are faster than 1.4 km/s, and half by those that live longer than 2.0 ps. These medians follow whichever modes still carry the heat, so more scattering can raise them.", "By frequency, in steps of 20 cm⁻¹ from zero, the shares of the heat are 35, 24, 12, 8, 3, 1, 3, 3, 3 and 4%, with 4% above 200. By branch, counted from the lowest at each wavevector, the first 6 carry 14, 25, 19, 4, 2 and 3%, and the other 21 together 32%.", "These are the 8 modes with the largest shares of the heat on this mesh of 1,122 wavevectors, each with its number of equivalent wavevectors, its frequency, speed and lifetime, and their joint share: branch 3 at q = (0, 1/17, 0), ×2, 15 cm⁻¹, 3.2 km/s, 18 ps, 3.7%; branch 2 at q = (0, 0, 1/11), ×2, 8 cm⁻¹, 1.7 km/s, 54 ps, 3.0%; branch 2 at q = (0, 1/17, 0), ×2, 8 cm⁻¹, 1.8 km/s, 43 ps, 2.9%; branch 1 at q = (0, 0, 1/11), ×2, 7 cm⁻¹, 1.6 km/s, 36 ps, 1.8%; branch 1 at q = (0, 1/17, 0), ×2, 7 cm⁻¹, 1.5 km/s, 38 ps, 1.8%; branch 2 at q = (1/3, 1/17, −1/11), ×4, 15 cm⁻¹, 1.7 km/s, 16 ps, 1.7%; branch 3 at q = (1/3, 0, −1/11), ×2, 21 cm⁻¹, 3.1 km/s, 7.4 ps, 1.7%; branch 3 at q = (1/3, 1/17, 0), ×4, 20 cm⁻¹, 2.6 km/s, 5.6 ps, 1.6%. The modes nearest Γ also stand for the longer waves that the mesh misses, so their shares, and those of the lowest frequencies, depend on the mesh. The four-phonon rates are sampled at random, so the lifetime and share of a mode that is scattered mostly that way can be far off.", "It would be 31% higher without four-phonon scattering, the same with one isotope of each element, and the same by relaxation times, which treat every collision as resisting the flow. Tunnelling between modes gives 45% of it, or 0.18 W/(m K), which is left out of the shares of the heat above. Our own correction for the longest sound waves, which phono3py's mesh samples poorly, gives 7% of the conductivity. In grains of 100 nm, whose walls scatter every phonon, it is 0.39 W/(m K), or 95% as much. That includes 0.19 W/(m K) of tunnelling, which was calculated again with the walls' scattering added to the modes' widths. Of the heat in those grains, tunnelling aside, half is carried below 34 cm⁻¹ and nine tenths below 172, and the lowest three branches carry 53%. Tunnelling isn't calculated again for the mean values without four-phonon scattering and with one isotope of each element, but is held at 0.18 W/(m K).", "By the fitted force constants, the lowest optical mode at Γ is 33 cm⁻¹, moving the atoms mostly along b, with 53% of its kinetic energy on Sn, 31% on Se (21% on Se2 and 10% on Se3) and 16% on In; and the lowest mode of the waves that double the cell, at q = (0, 0, 1/2), is 14 cm⁻¹, with 45% of its kinetic energy on Se (20% on Se1 and 17% on Se2), 38% on In and 17% on Sn. Under 40 cm⁻¹ the fit can be off by tens of cm⁻¹, and can hide a weak instability. A mode can be low because its atoms are heavy, so these shares needn't show which atom is held most loosely.", "At 300 K its phonons are strongly damped. Heat then also shifts their frequencies, which is left out, and can change the value by a third or more.", "Its harmonic spectrum, by frozen waves, leaves it unsettled whether any mode is imaginary.", "The remaining notes are on the crystal's structure and ground state.", "In r²SCAN+rVV10, a gap as narrow as this crystal's is often half the real one, or less."]}, "run_times": {"this_property": ["Drawing of randomly displaced supercells: 2 s on 4 vCPUs (AMD EPYC).", "r²SCAN+rVV10 single point, 162 runs: from 11 s (27 atoms, 24 k-points) to 2.3 min (45 atoms, 24 k-points) on 16 vCPUs, summing to 96 min.", "phono3py and FourPhonon, phonon Boltzmann transport with three-phonon scattering and randomly sampled four-phonon processes, after a fit of force constants to given forces (9 atoms, 1,122 three-phonon q-points): 4.8 min on 16 vCPUs (AMD EPYC).", "Together these used 27 vCPU-hours."]}}